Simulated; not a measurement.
{"formula": "RaMn2O3", "space_group": "Immm", "property": "orbital make-up of the electronic states", "method": {"name": "r²SCAN+U (U = 1.7 eV on Mn), with Löwdin's projections of the states", "program": "our DFT code", "known_error": "In our tests on eleven compounds of Cr to Ni, VASP's U, which acts on other orbitals than our DFT code's, gave the d states 1 to 9 points more of the valence edge, in one made the lowest empty state another band's, and moved the d states' centre up by up to 0.4 eV and the anion's p down by up to 0.6 in the five where those were compared, while another choice of orbitals often changes a share by 10 to 60% of itself."}, "notes": ["Our DFT code projects the states on free atoms' orbitals, made orthogonal by Löwdin's method, and our own script averages over energy, so counts and shares are approximate.", "A shell's centre is the mean energy of the middle 80% of its filled states, over all its element's atoms, and its marks are the means around their 10% and 90% points. Its count includes its share of the bonds, so a formally empty shell has one too.", "What a shell has below the lowest energy that is counted, as in the 2s bands of N, O and F, is left out, so its count can be short.", "Energies are from the valence-band top, and states are counted down to −12 eV. A shell may have gaps between its marks, so its centre is a mean and needn't be a level. Weight in a distant band can pull a mark far out, and the centre too.", "The U lowers the filled states of the shell that it acts on and raises the empty ones, so these figures depend on its size.", "The shares of the highest filled and the lowest empty state are means over any states that are degenerate with them. Those within 0.3 eV can differ, since a flatter band nearby can outweigh that state.", "The empty d shell of Ra is projected on for the shares, and not for the counts.", "The d shell of Ra is wide enough to take in part of the neighbours' states, so its weight in the filled states can be too high.", "The values leave out spin–orbit coupling.", "The remaining notes are on the crystal's structure and ground state.", "Nearly all the compounds of Ra from which the hull is built are copies of like elements' compounds, so a missing competing phase is likelier than usual.", "In our tests on oxides of divalent Mn or Ni, the gap in r²SCAN with a U was mostly too narrow, by up to 1.8 eV.", "r²SCAN+U can choose the wrong magnetic order, or give one to a crystal that really has none."], "caution": "Some of these results are doubtful; see the notes after them.", "values": {"filled_shells": {"Mn 3d": {"electrons_per_atom": 5.2, "centre_eV": -2.8, "lower_mark_eV": -4.8, "upper_mark_eV": -0.8}, "O 2p": {"electrons_per_atom": 5.3, "centre_eV": -3.26, "lower_mark_eV": -5.1, "upper_mark_eV": -1.0}}, "shares_within_0.3_eV_of_the_valence_band_top_percent": {"O 2p": 49, "Mn 3d": 47, "Ra 6d": 1, "the rest": 3}, "shares_within_0.3_eV_of_the_conduction_band_bottom_percent": {"Ra 6d": 16, "O 2p": 6, "Mn 3d": 1, "the rest": 78}, "shares_of_the_highest_filled_state_percent": {"O 2p": 54, "Mn 3d": 44, "Ra 6d": 1, "the rest": 2}, "shares_of_the_lowest_empty_state_percent": {"Ra 6d": 13, "O 2p": 3, "the rest": 83}}, "structure": {"cell": {"a": 4.393, "b": 3.683, "c": 10.979}, "sites": [["Ra", "2a", 0, 0, 0], ["Mn", "4i", 0, 0, 0.3111], ["O", "2c", 0.5, 0.5, 0], ["O", "4j", 0.5, 0, 0.2876]], "relaxed_in": "r²SCAN+U (U = 1.7 eV on Mn)", "starting_structure": "a guess, made by putting other elements into another crystal's structure, with its cell estimated from like compounds, by learned potentials and a fit to DFT's volumes"}, "ground_state": {"method": "r²SCAN+U", "program": "our DFT code", "energy_above_hull_meV_per_atom": 0, "magnetic_order": "antiferromagnetic"}, "notes_on_the_results": {"notes": ["The rest of the states lies in shells that aren't named, such as most elements' outer s, or in no orbital, as between the atoms. At the conduction-band bottom it is so large that the named shells are a poor description. Most metals' empty p shells aren't projected on, so their neighbours' counts and shares take in part of that weight.", "The remaining notes are on the crystal's structure and ground state.", "In its magnetic order, a distortion strains the crystal by up to 0.3%, which is averaged out in the structure that is given."]}, "run_times": {"this_property": ["Our DFT code, r²SCAN+U single point with density of states, 2 runs (12 atoms, 5×5×5 k-mesh, 1,210-point k-mesh for the density of states, spin-polarised): 47 to 61 s each on 16 vCPUs (Intel Xeon).", "Of these, the runs added for the analysis of the shells (methods run: r²SCAN+U) used 13 vCPU-minutes.", "Of these, the runs added for the analysis of the band edges (methods run: r²SCAN+U) used 16 vCPU-minutes.", "A calculation may also rest on runs that weren't added for it."]}}